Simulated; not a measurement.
{"formula": "Tl3Y2BiS6", "space_group": "C2/m", "property": "spin–orbit splittings at the band edges", "method": {"name": "r²SCAN with spin–orbit coupling", "program": "dft", "known_error": "In our tests on 11 semiconductors with no atom heavier than tellurium, r²SCAN's split-off energies were typically 5% under the measured ones (in Carrier and Wei, arXiv:cond-mat/0403409), while its gaps are usually too narrow, and its spin splittings have had only one test against measurement (Sakano et al., arXiv:1205.3005)."}, "notes": ["The bands, and so the gap, were made self-consistent with spin–orbit coupling, with no atom moved.", "The crystal has an inversion, which with time reversal keeps every level twofold, so no band's spins are split.", "Coordinates of k are in the reciprocal axes of the conventional cell.", "The remaining notes are on the crystal's structure and ground state.", "Without spin–orbit coupling, the gap in r²SCAN+rVV10 of a compound of Pb, Bi or Po can be far wider than the real one, as it is in PbTe and Bi₂Te₃.", "With spin–orbit coupling a gap in r²SCAN+rVV10 is usually too narrow, so it needn't be nearer the real one than the gap without."], "values": {"r²SCAN_gap_without_the_coupling_eV": 1.29, "r²SCAN_gap_with_the_coupling_eV": 0.94, "valence_top_at": "zone-boundary point k = (0, 0, 0.5)", "conduction_bottom_at": "zone-boundary point k = (0, 1, 0)", "valence_spin_splitting_meV": 0, "valence_spin_splitting_coefficient_α_eV_Å": 0, "conduction_spin_splitting_meV": 0, "conduction_spin_splitting_coefficient_α_eV_Å": 0}, "structure": {"cell": {"a": 6.983, "b": 12.097, "c": 7.778, "beta": 107.41}, "sites": [["Tl", "2a", 0, 0, 0], ["Tl", "4g", 0, 0.3342, 0], ["Y", "4h", 0, 0.1667, 0.5], ["Bi", "2d", 0, 0.5, 0.5], ["S", "4i", 0.2264, 0, 0.7031], ["S", "8j", 0.2386, 0.3293, 0.7036]], "relaxed_in": "r²SCAN+rVV10", "starting_structure": "a calculated one from the Alexandria database"}, "ground_state": {"method": "r²SCAN+rVV10", "program": "dft", "energy_above_hull_meV_per_atom": 0, "magnetic_order": "none"}, "notes_on_the_results": {"notes": ["Without the coupling, neither edge is a threefold level that lies clear of the other bands, so no split-off energy is given."]}, "run_times": {"this_property": ["r²SCAN single point, 2 runs (12 atoms): 8 s (30 k-points) and 16 s (135 k-points) on 4 vCPUs (AMD EPYC).", "r²SCAN single point with band energies (12 atoms, 30 k-points, bands at 77 k-points): 10 s on 16 vCPUs (AMD EPYC).", "r²SCAN single point with band energies (12 atoms, 30 k-points, bands at 46 k-points): 15 s on 4 vCPUs (AMD EPYC).", "r²SCAN+SOC single point with band energies (12 atoms, 30 k-points, with a search for the band edges over many further k-points): 12 s on 16 vCPUs (AMD EPYC).", "Together these used 8.5 vCPU-minutes."]}}